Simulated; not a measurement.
{"formula": "Y3Sc7Ni4", "space_group": "C2/m", "property": "orbital make-up of the electronic states", "method": {"name": "r²SCAN, with Löwdin's projections of the states", "program": "our DFT code", "known_error": "In our tests on 61 crystals, our DFT code and VASP agreed within 0.05 eV on a centre and 1 point on a share nine times in ten, but another choice of orbitals often changes a share by 10 to 60% of itself, and typically moves a centre by 0.1 eV, or by 0.3 for an early metal's d and 0.7 for a metal's p."}, "notes": ["Our DFT code projects the states on free atoms' orbitals, made orthogonal by Löwdin's method, and our own script averages over energy, so counts and shares are approximate.", "A shell's centre is the mean energy of the middle 80% of its filled states, over all its element's atoms, and its marks are the means around their 10% and 90% points. Its count includes its share of the bonds, so a formally empty shell has one too.", "Energies are from the Fermi level, and states are counted down to −12 eV, or −17 for Y 4d and Sc 3d. A shell may have gaps between its marks, so its centre is a mean and needn't be a level. Weight in a distant band can pull a mark far out, and the centre too.", "Densities of states are of both spins, and are converged to about 5%, except beside narrow peaks and in dips. Those at the Fermi level are averaged over about 0.1 eV, so beside a steep edge they take in its tail.", "The rest of the states lies in shells that aren't named, such as most elements' outer s, or in no orbital, as between the atoms. Most metals' empty p shells aren't projected on, so their neighbours' counts and shares take in part of that weight.", "The d shells of Y and Sc are wide enough to take in part of the neighbours' states, so their weight in the filled states and at the Fermi level can be too high."], "structure": {"cell": {"a": 18.076, "b": 3.617, "c": 11.244, "beta": 124.9}, "sites": [["Y", "2a", 0, 0, 0], ["Y", "4i", 0.3151, 0, 0.3254], ["Sc", "2c", 0, 0, 0.5], ["Sc", "4i", 0.1609, 0, 0.3889], ["Sc", "4i", 0.3145, 0, 0.9705], ["Sc", "4i", 0.4931, 0, 0.2696], ["Ni", "4i", 0.1288, 0, 0.8227], ["Ni", "4i", 0.3493, 0, 0.776]], "relaxed_in": "r²SCAN", "starting_structure": "a calculated one from the Alexandria database"}, "values": {"filled_shells": {"Y 4d": {"electrons_per_atom": 2.2, "centre_eV": -1.51, "lower_mark_eV": -3.1, "upper_mark_eV": -0.2}, "Sc 3d": {"electrons_per_atom": 1.9, "centre_eV": -1.32, "lower_mark_eV": -2.8, "upper_mark_eV": -0.2}, "Ni 3d": {"electrons_per_atom": 8.9, "centre_eV": -2.09, "lower_mark_eV": -2.6, "upper_mark_eV": -1.4}}, "states_at_the_fermi_level_per_eV_per_atom": 0.74, "mean_states_per_eV_per_atom_in_ranges_from_the_fermi_level": {"−1.5 to 0 eV": 0.84, "−0.3 to 0 eV": 1.12, "0 to 0.3 eV": 0.97, "0 to 1.5 eV": 1.24}, "shares_at_the_fermi_level_percent": {"Sc 3d": 52, "Y 4d": 22, "Ni 3d": 8, "the rest": 18}, "states_at_the_fermi_level_per_eV_per_atom_of_its_element": {"Y 4d": 0.77, "Sc 3d": 0.77, "Ni 3d": 0.2}}, "ground_state": {"method": "r²SCAN", "program": "our DFT code", "energy_above_hull_meV_per_atom": 89, "magnetic_order": "none"}, "notes_on_the_results": {"notes": ["Within 1.5 eV of the Fermi level the density of states, per eV and atom and averaged over about 0.1 eV, is highest (1.48) at +1.10 eV. Within 1.5 eV of the Fermi level it is lowest (0.60) at −1.00 eV."]}, "run_times": {"this_property": ["Our DFT code, r²SCAN single point with density of states (14 atoms, 10×10×10 k-mesh, 19×19×19 k-mesh for the density of states): 10 min on 16 vCPUs (Intel Xeon)."]}}